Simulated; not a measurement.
{"formula": "Ru2O2F3", "space_group": "C2/c", "property": "Mössbauer parameters", "of": {"nucleus": "99Ru"}, "method": {"name": "r²SCAN", "program": "dft", "known_error": "In our tests its isomer shifts missed 11 measured ones by 0.06 mm/s on average, of a range of 1.9."}, "notes": ["The parameters are for atoms at rest. Velocities are for the γ ray of 89.4 keV. The coupling is eQVzz, for the excited level's tabulated quadrupole moment Q of +231 mb (Stone, IAEA, INDC(NDS)-0833, 2021).", "The hyperfine field rests on the calculated magnetic order, leaves out its orbital and dipolar parts, which can be as large, and isn't given as a value. In our tests on two oxides, with parallel spins, it was 0.9 and 2.9 times the measured one.", "The isomer shift is against Ru metal, from the density at the nucleus by a straight line that is fitted to the measured shifts of 11 sites. Four of those are complex ions, which we calculated in salts of our own choice. We haven't compared this nucleus's calculated couplings with measured ones.", "The gradients are those of the magnetic state, whose order, uneven filling of the orbitals or slight distortion can give a site a gradient or an asymmetry that the structure's symmetry forbids.", "The remaining notes are on the crystal's structure and ground state.", "r²SCAN can choose the wrong magnetic order, or give one to a crystal that really has none."], "caution": "The crystal's structure or ground state is in some doubt; see the notes after the results.", "values": {"sites": {"Ru": {"isomer_shift_mm_per_s": -0.49, "quadrupole_coupling_mm_per_s": -1.08, "Vzz_1e21_V_per_m2": -14.0, "asymmetry": 0.25, "Vzz_axis": "along its bonds to F and O", "contact_hyperfine_field_T": null}}}, "structure": {"cell": {"a": 12.268, "b": 4.897, "c": 5.396, "beta": 106.61}, "sites": [["Ru", "8f", 0.1593, 0.2453, 0.3217], ["O", "8f", 0.1965, 0.085, 0.6643], ["F", "4e", 0, 0.0949, 0.25], ["F", "8f", 0.104, 0.416, 0.9693]], "relaxed_in": "r²SCAN", "starting_structure": "a guess, made by putting other elements into another crystal's structure, and relaxing or resizing it with learned potentials"}, "ground_state": {"method": "r²SCAN", "program": "dft", "energy_above_hull_meV_per_atom": 0, "magnetic_order": "antiferromagnetic"}, "notes_on_the_results": {"notes": ["At Ru the calculation gives a contact hyperfine field of size 5.1 T.", "By Löwdin's projections, Ru's d orbitals hold 6.30 electrons, and dxy + dx²−y² − (dxz + dyz)/2 − dz² is −0.38, with z along the axis of Vzz. These counts move charge from anions to cations, so they compare only between sites with like neighbours, and to about 0.03 electron. A positive imbalance makes Vzz more positive, but uneven p orbitals, which aren't counted, often outweigh it.", "The remaining notes are on the crystal's structure and ground state.", "In r²SCAN, a gap as narrow as this crystal's is often half the real one, or less."]}, "run_times": {"this_property": ["r²SCAN single point with electric field gradients (28 atoms, 270 k-points, spin-polarised): 49 s on 16 vCPUs (AMD EPYC).", "r²SCAN single point (28 atoms, 270 k-points, spin-polarised): 72 s on 16 vCPUs (AMD EPYC).", "Together these used 32 vCPU-minutes."]}}